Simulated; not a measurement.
{"formula": "Zn2CrTa2O8", "space_group": "C2/c", "property": "magnetic ground state among collinear orders", "method": {"name": "r²SCAN+U (U = 1 eV on Cr)", "program": "dft", "known_error": "On oxides and halides with a U in our tests, it told rightly whether a magnet has a net moment or is an antiferromagnet in 158 of 184, missed measured ordered moments by 0.3 μB on average, and gave an order to 10 of 11 that really have none. Its competing phases and elements may have used any of our builds. Put on one zero, their energies agreed within 0.13 meV per atom in nine of ten, but about one magnetic run in fifty ended in another state."}, "notes": ["The moments are spins alone, and a site's is that within a sphere whose radius is about 0.4 of its atom's shortest bond.", "The values with spin–orbit coupling rest on a further run, with no atom moved and the spins started along c. All the others leave it out.", "In our tests on oxides, the gap in r²SCAN with a U missed measured ones by 0.5 eV on average, and was about as often too wide as too narrow."], "caution": "Some of these results are doubtful; see the notes after them.", "structure": {"cell": {"a": 19.23, "b": 5.931, "c": 5.204, "beta": 91.33}, "sites": [["Zn", "8f", 0.2205, 0.1525, 0.237], ["Cr", "4e", 0, 0.1457, 0.25], ["Ta", "8f", 0.1167, 0.3427, 0.7328], ["O", "8f", 0.0588, 0.1334, 0.5761], ["O", "8f", 0.072, 0.3864, 0.0639], ["O", "8f", 0.1812, 0.3977, 0.4358], ["O", "8f", 0.1932, 0.1452, 0.8647]], "relaxed_in": "r²SCAN+U (U = 1 eV on Cr)", "starting_structure": "a calculated one from the Materials Project"}, "values": {"magnetic_order": "antiferromagnetic", "kind_of_order_is_decided_in_this_method": true, "net_moment_μB_per_formula_unit": 0.0, "site_moments_μB": {"Cr": [3.08, -3.08]}, "with_spin_orbit": {"sizes_of_spin_moments_μB": {"Cr": 3.08}}, "without_it_on_the_same_k_points": {"sizes_of_spin_moments_μB": {"Cr": 3.08}}, "list_of_orders": [{"order": "spins opposed in all of the Cr–Cr pairs at 3.15 Å, all at 4.91 Å and none at 9.97 Å", "energy_meV_per_magnetic_atom": -21}, {"order": "the ground state's order (spins opposed in all of the Cr–Cr pairs at 3.15 Å, all at 4.91 Å and all at 9.97 Å)", "energy_meV_per_magnetic_atom": -21}, {"order": "spins opposed in all of the Cr–Cr pairs at 3.15 Å, none at 4.91 Å and half at 9.97 Å", "energy_meV_per_magnetic_atom": -19.6}, {"order": "spins opposed in half of the Cr–Cr pairs at 3.15 Å, half at 4.91 Å and half at 9.97 Å", "energy_meV_per_magnetic_atom": -11.4}, {"order": "parallel spins", "energy_meV_per_magnetic_atom": 0}]}, "ground_state": {"method": "r²SCAN+U", "program": "dft", "energy_above_hull_meV_per_atom": 76}, "notes_on_the_results": {"notes": ["By their coarse meshes of k-points, the list's energies can be several meV off.", "Spins are opposed in all of the Cr–Cr pairs at 3.12 Å. The spins form alternating (001) layers, 2.6 Å apart.", "This is the lowest state found from nine collinear starts. The list's distances and energies, per Cr, are from rougher runs with fewer k-points, on the structure relaxed from parallel spins. With the two compared states relaxed and with the full k-points, this state lies 22 meV per Cr below parallel spins. The list leaves out further states, from −10.8 up.", "The electrons with a U may settle in several states, and this is the lowest that a search found in this cell."]}}